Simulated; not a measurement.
{"formula": "Ca3Co2Ge7", "space_group": "Cmmm", "property": "plasma frequency and Fermi velocity", "method": {"name": "r²SCAN", "program": "The DFT code and BoltzTraP2 26.3.1", "known_error": "In our tests on 28 metals, its plasma frequencies missed the measured ones by 13% in the median and were mostly too high, most of all in the magnets Fe and FeSn, at 1.7 and 2.6 times the measured."}, "notes": ["BoltzTraP2 interpolated the bands from 1116 irreducible k-points. The sums over the Fermi surface are at 300 K, without spin–orbit coupling. The plasma frequency is Drude's, unscreened. All electrons are taken to have one mean free path λ, which isn't calculated. Correlations that make electrons heavier are left out.", "The remaining notes are on the crystal's structure and ground state.", "r²SCAN puts the magnetic metals Cr, Fe and Co too low in energy beside many of their compounds, so one that has been made can seem unstable, most of all where that element is among its competing phases."], "values": {"plasma_frequency_eV": 3.64, "rms_fermi_velocity_1e5_m_per_s": 4.4, "resistivity_times_mean_free_path_1e-16_ohm_m2": 17.3, "lowest_plasma_frequency_eV": 2.07, "highest_plasma_frequency_eV": 4.22, "resistivity_times_mean_free_path_along_best_axis_1e-16_ohm_m2": 12.6, "resistivity_times_mean_free_path_along_worst_axis_1e-16_ohm_m2": 51.0}, "structure": {"cell": {"a": 4.162, "b": 25.061, "c": 4.289}, "sites": [["Ca", "2a", 0, 0, 0], ["Ca", "4j", 0, 0.3165, 0.5], ["Co", "4i", 0, 0.1276, 0], ["Ge", "2c", 0.5, 0, 0.5], ["Ge", "4i", 0, 0.2193, 0], ["Ge", "4i", 0, 0.4118, 0], ["Ge", "4j", 0, 0.0882, 0.5]], "relaxed_in": "r²SCAN", "starting_structure": "a calculated one from the Alexandria database"}, "ground_state": {"method": "r²SCAN", "program": "dft", "energy_above_hull_meV_per_atom": 79, "magnetic_order": "none"}, "notes_on_the_results": {"notes": ["The plasma frequency is 4.22 eV along c, 4.20 along a and 2.07 along b, with a root mean square of 3.64. On their own k-mesh, these sums have 0.49 states per eV and atom at the Fermi level.", "The resistivity times λ is 12.6 × 10⁻¹⁶ Ω m² along a, 13.4 along c and 51.0 along b, with a harmonic mean of 17.3."]}, "run_times": {"this_property": ["r²SCAN single point with band energies, 7 runs (12 atoms, 200 k-points): from 12 s (bands at 85 k-points) to 45 s (bands at 1,116 k-points) on 16 vCPUs (AMD EPYC), summing to 3.5 min.", "BoltzTraP2, band interpolation and Boltzmann transport, 4 runs (12 atoms, 6 bands): from 3 s (85 irreducible k-points) to 7 s (1,116 irreducible k-points) on 4 vCPUs (AMD EPYC), summing to 17 s.", "Together these used 57 vCPU-minutes."]}}